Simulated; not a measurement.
{"formula": "SrRu2B2", "space_group": "I4/mmm", "property": "orbital make-up of the electronic states", "method": {"name": "r²SCAN, with Löwdin's projections of the states", "program": "our DFT code", "known_error": "In our tests on 61 crystals, our DFT code and VASP agreed within 0.05 eV on a centre and 1 point on a share nine times in ten, but another choice of orbitals often changes a share by 10 to 60% of itself, and typically moves a centre by 0.1 eV, or by 0.3 for an early metal's d and 0.7 for a metal's p."}, "notes": ["Our DFT code projects the states on free atoms' orbitals, made orthogonal by Löwdin's method, and our own script averages over energy, so counts and shares are approximate.", "A shell's centre is the mean energy of the middle 80% of its filled states, over all its element's atoms, and its marks are the means around their 10% and 90% points. Its count includes its share of the bonds, so a formally empty shell has one too.", "Energies are from the Fermi level, and states are counted down to −12 eV, or −17 for B 2p. A shell may have gaps between its marks, so its centre is a mean and needn't be a level. Weight in a distant band can pull a mark far out, and the centre too.", "Densities of states are of both spins, and are converged to about 5%, except beside narrow peaks and in dips. Those at the Fermi level are averaged over about 0.1 eV, so beside a steep edge they take in its tail.", "The rest of the states lies in shells that aren't named, such as most elements' outer s, or in no orbital, as between the atoms. Most metals' empty p shells aren't projected on, so their neighbours' counts and shares take in part of that weight.", "The empty d shell of Sr is projected on for the shares, and not for the counts.", "The d shell of Sr is wide enough to take in part of the neighbours' states, so its weight at the Fermi level can be too high."], "values": {"filled_shells": {"Ru 4d": {"electrons_per_atom": 7.4, "centre_eV": -2.76, "lower_mark_eV": -5.8, "upper_mark_eV": -0.7}, "B 2p": {"electrons_per_atom": 2.4, "centre_eV": -3.41, "lower_mark_eV": -5.3, "upper_mark_eV": -1.7}}, "states_at_the_fermi_level_per_eV_per_atom": 0.42, "mean_states_per_eV_per_atom_in_ranges_from_the_fermi_level": {"−1.5 to 0 eV": 0.6, "−0.3 to 0 eV": 0.4, "0 to 0.3 eV": 0.46, "0 to 1.5 eV": 0.29}, "shares_at_the_fermi_level_percent": {"Ru 4d": 66, "Sr 4d": 14, "B 2p": 10, "the rest": 10}, "states_at_the_fermi_level_per_eV_per_atom_of_its_element": {"Sr 4d": 0.29, "Ru 4d": 0.69, "B 2p": 0.11}}, "structure": {"cell": {"a": 4.007, "c": 10.434}, "sites": [["Sr", "2a", 0, 0, 0], ["Ru", "4d", 0, 0.5, 0.25], ["B", "4e", 0, 0, 0.3068]], "relaxed_in": "r²SCAN", "starting_structure": "a calculated one, made by putting other elements into a structure from the Materials Project or the Crystallography Open Database and relaxing it with the learned potential PET-OMat"}, "ground_state": {"method": "r²SCAN", "program": "our DFT code", "energy_above_hull_meV_per_atom": 0, "magnetic_order": "none"}, "notes_on_the_results": {"notes": ["Within 1.5 eV of the Fermi level the density of states, per eV and atom and averaged over about 0.1 eV, is highest (1.28) at the lower end of that range. Within 1.5 eV of the Fermi level it is lowest (0.083) at +1.30 eV."]}, "run_times": {"this_property": ["Our DFT code, r²SCAN single point with density of states, 2 runs (5 atoms, 10×10×10 k-mesh, 18×18×18 k-mesh for the density of states): 35 s each on 4 vCPUs (AMD EPYC).", "Of these, the runs added for the analysis of the shells (methods run: r²SCAN) used 2.3 vCPU-minutes.", "Of these, the runs added for the analysis of the Fermi level (methods run: r²SCAN) used 2.3 vCPU-minutes.", "A calculation may also rest on runs that weren't added for it."]}}